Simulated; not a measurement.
{"formula": "Zr10Ir3Pt3", "space_group": "P-62m", "property": "electric field gradients and quadrupole couplings", "method": {"name": "r²SCAN", "program": "dft", "known_error": "These runs use's own PAW data, which differ from the ground state's."}, "notes": ["The gradients are for atoms at rest. Vzz is the tensor's principal value of largest size. A coupling is the size of eQVzz/h, for the isotope's tabulated quadrupole moment Q (Stone, IAEA, INDC(NDS)-0833, 2021). A site's number counts its element's sites in the structure's order.", "Spin–orbit coupling is left out, which can move the gradients at and beside Ir and Pt. In our tests it moved some heavy elements' by next to nothing, and Bi's in Bi₂Se₃ by over half.", "We haven't compared a gradient at Pt with measurement, so the known error doesn't cover it."], "caution": "Some of these results are doubtful; see the notes after them.", "structure": {"cell": {"a": 8.156, "c": 5.441}, "sites": [["Zr", "3f", 0.2431, 0, 0], ["Zr", "3g", 0.7549, 0, 0.5], ["Zr", "4h", "1/3", "2/3", 0.2466], ["Ir", "3f", 0.6049, 0, 0], ["Pt", "3g", 0.3979, 0, 0.5]], "relaxed_in": "r²SCAN", "starting_structure": "a calculated one from the Materials Project"}, "values": {"sites": {"Zr1": {"Vzz_1e21_V_per_m2": -5.01, "asymmetry": 0.23, "isotope": "91Zr", "quadrupole_coupling_size_MHz": 21.3, "highest_NQR_line_MHz": 6.33}, "Zr2": {"Vzz_1e21_V_per_m2": -2.97, "asymmetry": 0.57, "isotope": "91Zr", "quadrupole_coupling_size_MHz": 12.6, "highest_NQR_line_MHz": 3.59}, "Zr3": {"Vzz_1e21_V_per_m2": 13.4, "asymmetry": 0.0, "isotope": "91Zr", "quadrupole_coupling_size_MHz": 57.1, "highest_NQR_line_MHz": 17.1}, "Ir": {"Vzz_1e21_V_per_m2": 2.07, "asymmetry": 0.19, "Vzz_axis": "along c", "isotope": "191Ir", "quadrupole_coupling_size_MHz": 40.9, "highest_NQR_line_MHz": 20.6}, "Pt": {"Vzz_1e21_V_per_m2": 4.37, "asymmetry": 0.02}}}, "ground_state": {"method": "r²SCAN", "program": "dft", "energy_above_hull_meV_per_atom": 29, "magnetic_order": "none"}, "notes_on_the_results": {"notes": ["At Ir, a coarser mesh of k-points changes the gradient by 7%.", "By Löwdin's projections in the DFT code, Ir's d orbitals hold 7.97 electrons, and dxy + dx²−y² − (dxz + dyz)/2 − dz² is −0.02, with z along the axis of Vzz. These counts move charge from anions to cations, so they compare only between sites with like neighbours, and to about 0.03 electron. A positive imbalance makes Vzz more positive, but uneven p orbitals, which aren't counted, often outweigh it.", "The gradient at Pt is what is left of large parts that cancel.", "The gradient at Ir is less sure than the known error says.", "At Zr1, Zr2, Zr3 and Pt, a coarser mesh of k-points may change the gradient by up to a quarter, or by 0.04 × 10²¹ V/m² where it is small."]}, "run_times": {"this_property": ["r²SCAN single point with electric field gradients (16 atoms, 768 k-points): 2.9 min on 4 vCPUs (Intel Xeon).", "r²SCAN single point with electric field gradients on a coarser k-mesh as a check (16 atoms, 324 k-points): 48 s on 4 vCPUs (Intel Xeon).", "r²SCAN single point (16 atoms, 324 k-points): 70 s on 4 vCPUs (AMD EPYC).", "Together these used 19 vCPU-minutes."]}}